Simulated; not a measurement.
{"formula": "Sr2ZnWO6", "space_group": "P2_1/c", "property": "point defect", "of": {"defect": "W vacancy"}, "method": {"name": "r²SCAN supercell at one k-point, searched from several starting structures in PBEsol, corrected for its size, and set against HSE06's band edges", "program": "VASP 6.6.1, with our DFT code for the band edges and the permittivity, and pydefect 0.10.1 for the correction"}, "notes": ["Charges from +4 to −6 were calculated, in a supercell of 80 atoms whose images lie 11.2 Å apart. There, at one mean-value k-point, away from Γ, VASP relaxed 100 defect structures with PBEsol, and then, with r²SCAN, the best at each charge that the defect held. A relaxation stops, often at its first step in the second functional, once it is predicted to gain under 4 meV more in the first or 8 meV in the second, and that gain is counted. One that runs out of steps may have up to 50 meV left. The size correction (after Kumagai and Oba) uses a static permittivity of 25 to 32 by axis.", "The band edges are HSE06's, by our DFT code, 4.6 eV apart. Aligned by the mean electrostatic potential, HSE06's valence-band top lies 0.88 eV below r²SCAN's, and its conduction-band bottom 0.37 eV above r²SCAN's, whose gap is 3.32 eV with the supercell's settings. These values leave out spin–orbit coupling, which narrows the ground state's gap by 0.10 eV. Unless it is said below, a deep level stays put while those edges move, so its depth changes by that edge's shift.", "Only the nearest neighbours are listed, so longer bonds may be left out.", "The remaining notes are on the crystal's structure and ground state.", "In a wide-gap oxide of Ti, V, Nb, Ta, Mo or W, the gap in r²SCAN is typically 0 to 15% below the measured edge of absorption, by our tests.", "With spin–orbit coupling a gap in r²SCAN is usually too narrow, so it needn't be nearer the real one than the gap without."], "caution": "Some of these results are doubtful; see the notes after them.", "values": {"stable_charges": null, "transition_levels": null}, "structure": {"cell": {"a": 5.627, "b": 5.607, "c": 9.713, "beta": 125.35}, "sites": [["Sr", "4e", 0.2524, 0.017, 0.7495], ["Zn", "2a", 0, 0, 0], ["W", "2d", 0.5, 0, 0.5], ["O", "4e", 0.2077, 0.0063, 0.2609], ["O", "4e", 0.2666, 0.7173, 0.0273], ["O", "4e", 0.3125, 0.2373, 0.0279]], "relaxed_in": "r²SCAN", "starting_structure": "a measured one from the Crystallography Open Database"}, "ground_state": {"method": "r²SCAN", "program": "our DFT code", "energy_above_hull_meV_per_atom": 0, "magnetic_order": "none"}, "notes_on_the_results": {"notes": ["The defect's levels aren't settled, since the perfect crystal itself gains by the distortion that the defect sets off.", "What follows is what came out all the same, and none of it is settled. Started from the distortion around one of the defect's states, the perfect supercell falls by 0.11 eV in PBEsol, and each state's energy may hold a gain of that kind. As the Fermi level rises through the gap, the defect's charge goes from +4 to +3, then +1, then −1, then −2, then −5, then −6. (+4/+3) lies 1.02 eV above the valence-band top and 3.56 eV below the conduction-band bottom. (+3/+1) lies 1.81 eV above the valence-band top and 2.77 eV below the conduction-band bottom. It takes more than one electron at once (negative U), and there the charge +2 lies 0.48 eV higher. (+1/−1) lies 2.05 eV above the valence-band top and 2.53 eV below the conduction-band bottom. It takes more than one electron at once (negative U), and there the charge 0 lies 0.33 eV higher. (−1/−2) lies 2.14 eV above the valence-band top and 2.45 eV below the conduction-band bottom. (−2/−5) lies 2.66 eV above the valence-band top and 1.92 eV below the conduction-band bottom. It takes more than one electron at once (negative U), and there the charge −3 lies 0.12 eV higher and −4 lies 0.03 eV higher. (−5/−6) lies 2.85 eV above the valence-band top and 1.73 eV below the conduction-band bottom.", "At a charge of −6, its 6 nearest O (at first 1.92 Å away) move about 0.25 Å outwards. At a charge of −5, with one unpaired electron and 54% of the atoms' spin on four O, its 6 nearest O (at first 1.92 Å away) move about 0.2 Å outwards. At a charge of −2, one O atom nearby moves 1.5 Å, and then has 2 O at 1.48 Å. At a charge of −1, with one unpaired electron and 67% of the atoms' spin on five O, one O atom nearby moves 1.5 Å, and then has 2 O at 1.44 Å. At a charge of +1, with one unpaired electron and 65% of the atoms' spin on two O, one O atom nearby moves 1.5 Å, and then has 2 O at 1.44 Å, while one other O atom moves 1.3 Å, and 5 atoms have between them formed 3 O–O bonds of 1.39 to 1.45 Å.", "At a charge of +2 it can rearrange, but the best such structure that was found misses being stable by 0.48 eV where it comes nearest: one O atom nearby moves 1.4 Å, and then has 1 O at 1.37 Å, while 2 other O atoms move 0.9 to 1.4 Å, and 5 atoms have between them formed 3 O–O bonds of 1.37 to 1.40 Å.", "Formation energy, not settled: 6.26 eV with the Fermi level in mid-gap (−0.04 eV at the valence-band top and −5.82 eV at the conduction-band bottom), under the conditions of growth that favour the defect most, with a chemical potential, counted from the element at 0 K, of −8.28 eV for W, in equilibrium with O₂ gas at 1000 K and 1 bar, solid ZnO from the Materials Project and solid Sr₃WO₆ from the Materials Project. Under the conditions that favour it least, it costs 7.32 eV more. Where the energy is below zero, the defect would form until it had moved the Fermi level.", "At a charge of +2 the defect can capture a hole from the valence-band top, which frees 2.29 eV. Its luminescence isn't settled, since its levels aren't, so these numbers are only for information. The atoms then rearrange, by 12.8 amu^½ Å in mass-weighted distance, and give 1.50 eV to phonons, so the emission peaks at 0.80 eV. Of that relaxation, 0.38 eV is the correction for the cell's size, mostly for the ions' polarisation beyond it. The motion and its forces are only those within the cell. An atom moves by 1.5 Å or more, so that distance is too long if a like site lies nearer. By the forces that set off that motion, the phonons' mean energy is 28 meV, and so the Huang–Rhys factor is 53. That makes the band 0.49 eV wide at half its height in the cold, and 0.69 eV at 300 K. The two states' parabolas cross 0.11 eV up, which is the classical barrier to capture without light. Any error in HSE06's gap passes into these energies. This capture is at the level (+3/+2), 2.29 eV above the valence-band top and 2.29 eV below the conduction-band bottom. That isn't among the levels above, since the state at a charge of +2 misses being stable by 0.48 eV where it comes nearest. In that state, one O atom nearby moves 1.4 Å, and then has 1 O at 1.37 Å, while 2 other O atoms move 0.9 to 1.4 Å, and 5 atoms have between them formed 3 O–O bonds of 1.37 to 1.40 Å.", "At a charge of +4 at least one starting structure didn't settle, or rearranged the whole cell, and is left out. At a charge of −4 or above, the vacancy's holes can bond the anions around it in many ways. So further starting structures brought those anions together, or moved one towards the empty site. The most promising new structures, if any, were also relaxed in r²SCAN, and count where it finds them clearly lower. A still lower one isn't ruled out. At a charge of −6 the correction for the cell's size is 4.8 eV. It takes the charge as a point, and hasn't been tested here at so high a charge, so what rests on that state is less sure than usual."], "on_the_method": {"known_error": "This sort of defect wasn't checked systematically, but donors' levels deeper than 0.1 eV were 0.4 eV from measured ones on average, and anion vacancies' 0.6 eV; formation energies were 0.5 eV off for Schottky and Frenkel pairs, nearly all in halides, and a like calculation of neutral oxygen vacancies was 0.8 eV off."}}, "run_times": {"this_property": ["Our DFT code, r²SCAN single point (20 atoms, 36 k-points): 8 s on 4 vCPUs (AMD EPYC 9R45).", "Our DFT code, HSE06 single point with band energies (20 atoms, 24 k-points, bands at 6 k-points): 1.9 min on 16 vCPUs (AMD EPYC).", "Our DFT code, r²SCAN single point with band energies (20 atoms, 80 k-points, bands at 4 k-points): 14 s on 4 vCPUs (AMD EPYC).", "Our DFT code, r²SCAN DFPT Γ-point phonons, permittivity and Born charges with their ground state (20 atoms, 36 k-points, further k-points of its own for the field's response): 29 s on 16 vCPUs (AMD EPYC).", "pydefect, finite-size charge corrections, 118 runs: 2 to 5 s each on 4 vCPUs, summing to 4.6 min.", "Its runs, timed or not, include those on the perfect crystal, and any on an element, but not those behind its hull of competing phases."]}}